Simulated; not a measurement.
{"formula": "La2PdGa7", "space_group": "P-4m2", "property": "optical response and colour of a metal", "method": {"name": "r²SCAN", "program": "dft", "known_error": "In our tests on 21 metals, its reflectance near 633 nm missed the measured one by 4 percentage points in the median, but by 19 to 28 in copper, TiN and AuAl₂, and in an earlier test by 38 in VN."}, "notes": ["The spectrum is that of independent particles, without local fields or spin–orbit coupling. The free electrons' damping isn't calculated, but taken as 0.1 eV. The transitions between bands are smeared by 0.1 eV, and their lifetimes, which would smooth peaks and dips, are left out.", "A reflectance is a flat surface's at normal incidence, and the colour is that of its mirror reflection in daylight. They and ε are means over polarisations. The film is free-standing and has that mean ε, and the sunlight is AM1.5G. The sphere is far smaller than the wavelength, and a value for a range is a mean over photon energy.", "r²SCAN misplaces the f levels of La, so the transitions from or to them are unreliable.", "The lowest plasmon is taken as the first energy at which ε₁ rises through zero with an ε₂ under 2, or under 5 if that zero is sharp. The strongest peak of energy loss can lie far higher. Over 8 eV ε₁ often grazes zero, so the plasmon can be many eV wide, and another zero could have counted. Its energy hasn't been tested against measurement."], "caution": "The crystal's structure or ground state is in some doubt; see the notes after the results.", "values": {"unscreened_plasma_energy_of_free_electrons_eV": 3.47, "least_unscreened_plasma_energy_over_polarisations_eV": 2.47, "polarisation_of_plasmon_and_onset": "across c", "lowest_plasmon_eV": 13.44, "interband_onset_eV": null, "reflectance_percent": {"450 nm": 59, "550 nm": 63, "633 nm": 65, "650 nm": 65}, "permittivity_at_633_nm": {"ε1": -7.8, "ε2": 32}, "interband_ε2": {"0.5 eV": 74, "0.75 eV": 55, "1 eV": 46, "1.25 eV": 39, "1.5 eV": 33, "2 eV": 30, "3 eV": 15, "5 eV": 8.6}, "plasmonic_quality_−ε1/ε2_at_633_nm": 0.24, "colour_CIELAB": {"L*": 83, "a*": 1, "b*": 3, "C*": 3}, "sunlight_absorbed_by_an_opaque_piece_percent": 37, "daylight_through_a_10_nm_film_percent": 17, "width_of_hyperbolic_range_eV": 0.0, "absorption_of_a_small_sphere_in_water_um2_per_um3": {"400 to 700 nm": 13, "700 to 1350 nm": 3.8}, "mean_interband_ε2_from_800_to_2500_nm": 48}, "structure": {"cell": {"a": 4.358, "c": 10.5}, "sites": [["La", "2g", 0, 0.5, 0.2483], ["Pd", "1a", 0, 0, 0], ["Ga", "1b", 0.5, 0.5, 0], ["Ga", "1c", 0.5, 0.5, 0.5], ["Ga", "1d", 0, 0, 0.5], ["Ga", "2g", 0, 0.5, 0.6352], ["Ga", "2g", 0, 0.5, 0.8735]], "relaxed_in": "r²SCAN", "starting_structure": "a calculated one from the Alexandria database"}, "ground_state": {"method": "r²SCAN", "program": "dft", "energy_above_hull_meV_per_atom": 24, "magnetic_order": "none"}, "notes_on_the_results": {"notes": ["The free electrons' plasma energy is 3.47 eV (3.9 across c and 2.5 along c). The plasmon is given for light polarised across c, where the crystal conducts best. That polarisation's ε₁ first rises through zero at 1.21 eV, but with an ε₂ of 38 that is too damped to count as a plasmon. The lowest zero that is sharp, or has little loss, is the plasmon at 13.44 eV.", "For light polarised across c, the ε₂ of the transitions between bands is already over 1 at 0.3 eV, the lowest energy that is looked at, so no onset is given. A clear window, in which it stays under 1 just above the plasmon, is looked for only where the plasmon lies under 5 eV.", "At 633 nm, depending on the polarisation, it reflects 67% across c and 63% along c, a contrast of 4 points.", "The absorption of a small sphere of it in water has no strong, clear peak between 0.5 and 5 eV, but rises to 62 μm² per μm³ by 5 eV. The sphere's plasmon needs ε₁ near −3.5 and a small ε₂.", "From 0.3 eV, the lowest energy that is looked at, to 1.20 eV, ε₁ is negative for one polarisation and positive for another, and that is the widest of several such stretches. But to count as hyperbolic it has to be larger in size than ε₂ in both, and no such range is 0.05 eV wide. Within that stretch it comes nearest at 0.36 eV, where ε is −57 + 109i across c and 33 + 61i along c.", "The remaining notes are on the crystal's structure and ground state.", "The crystal lies 24 meV per atom above another structure of this formula, one built by analogy with a form of Ce₂PdGa₇, in space group P4mm."]}, "run_times": {"this_property": ["r²SCAN single point with independent-particle optics (10 atoms, 294 k-points, 147-point k-mesh for the optics, 153 bands, k·p interpolation between the k-points): 85 s on 4 vCPUs (AMD EPYC)."]}}